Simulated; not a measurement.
{"material": "amorphous SiO₂/largely crystalline HfO₂ with an oxide layer of 75% Y and 25% B", "family": "dipole layers between amorphous silica and largely crystalline hafnia", "design": {"dopant": "Y", "codopant": "B", "share": 25}, "added_cations_1e14_per_cm2": {"B": 1.81, "Y": 5.44}, "method": "Learned potentials made this structure. NEP89 quenched the two films, and PET-MAD relaxed them, and then, with every mass set to 25 u, melted the middle of the stack at 5000 K, held it at 3200 K for 4.5 ps, cooled it to 1400 K in 9 ps and then to 100 K, and relaxed it. r²SCAN at 500 eV (PAW, Γ point, dipole correction) then relaxed it for up to 12 steps, towards 0.12 eV/Å. Atoms tagged 0 stayed where the potentials put them, and those tagged 2 moved as one body. The undoped stacks' and crystalline oxides' values were calculated beforehand in the DFT code, with the same PAW files. A threshold shift is the vacuum step of a blank, which is the same stack with a layer of HfO₂, less this stack's.", "check_against_measurements": "This method missed its check: for six elements, differences between mean shifts were 0.32 V off, where 0.25 was allowed and predicting no change gives 0.44. That supports a large change's direction, and not its size. The other quantities are unchecked. No measured shift was compared for B. Measured with Y alone, in other stacks: −0.14 V for 0.1 nm of its oxide, and −0.22 V for 0.7 nm (Zheng et al., IEEE Transactions on Electron Devices, 2022).", "limits": "There is no silicon channel, gate metal or fixed charge, and the layer was put at the interface by hand. The potentials have no explicit long-range electrostatics. PET-MAD's energies favour large dipoles more than r²SCAN's do, so it probably exaggerates differences between layers. The slab's free faces can set its gap. The melt's height is fixed by an assumed volume for each oxide, which the added thickness mostly repeats.", "note": "This is one small glass. Its step scatters from glass to glass by 0.6 to 1.2 V, depending on the layer, so only the mean of many is a prediction. A state's shares are as the DFT code divides it among the atoms, and another division would give other shares.", "zero_of_the_shifts": "The blank only adds HfO₂ to HfO₂, which should shift nothing, yet its vacuum step lies 0.26 ± 0.05 V from that of the stack with no layer, for an unknown cause. So the zero of these shifts is unsure by about that much, and those from the blank were mostly more negative than the measured ones.", "threshold_shift_of_all_cells_V": {"mean": -0.289, "standard_error": 0.069, "cells": 127, "mean_from_the_stack_with_no_layer": -0.021}, "r2SCAN": {"vacuum_step_hafnia_less_silica_eV": -1.356, "slab_gap_eV": 4.001, "highest_filled_state_shares": {"O": 0.95, "Si": 0.0, "Hf": 0.01, "Y": 0.03, "B": 0.02}, "lowest_empty_state_shares": {"O": 0.41, "Si": 0.0, "Hf": 0.59, "Y": 0.01, "B": 0.0}, "threshold_shift_V": -0.334, "largest_force_left_eV_per_angstrom": 0.033, "dopants": {"B": {"effective_coordination_number": 2.93, "oxygen_bond_angstrom": 1.379, "share_of_its_oxygens_on_Si": 0.0, "share_of_its_oxygens_on_Hf": 0.5}, "Y": {"effective_coordination_number": 5.25, "oxygen_bond_angstrom": 2.256, "share_of_its_oxygens_on_Si": 0.29, "share_of_its_oxygens_on_Hf": 0.68}}, "Si_O_Si_bridges": 44, "oxygens_on_one_Si": 9, "O_O_bonds": 0}, "structure_from_the_learned_potentials": {"cell_angstrom": [10.5, 10.5, 29.0], "elements": "O O O O O O O O O Si O O Si Si O Si Si Si O O O O O O O Si O O O O O Si O O O O O O O O O O Si Si Si O Si O O O Si O O O Si Si O O Si Si Si O Si O Si Si O O Si O Si Si O Hf O O O O O O O Hf Hf O O O Hf Hf O Hf O O O Hf Hf O Hf O O O Hf O O O O O O Hf O O O O Hf O O Hf O Hf Hf O O O O Hf O Hf O O O O O Hf O Hf Hf O Hf Hf O Hf O Hf O O O O O O Y O B O B O O O Y O Y Y O O Y Y", "tags": "10010001001010111010110111011000110111100011001000000010111011111011000022212112122111212112221111111212121121222111112212211211122222122122212211111111111111111111", "positions_angstrom": [[2.226, 2.67, 10.137], [7.977, 2.748, 6.896], [0.426, 9.484, 7.478], [2.813, 9.386, 12.524], [2.584, 2.646, 5.768], [4.185, 0.449, 6.229], [9.515, 9.741, 5.291], [1.67, 5.792, 9.934], [2.039, 4.202, 7.794], [7.746, 1.691, 8.091], [0.338, 9.909, 12.135], [6.371, 1.012, 7.634], [2.823, 1.316, 9.45], [0.568, 9.525, 5.852], [6.979, 3.465, 12.332], [5.48, 5.648, 9.509], [1.496, 5.76, 11.534], [9.56, 9.828, 8.266], [6.129, 9.807, 10.419], [1.297, 8.131, 5.354], [8.585, 6.136, 10.144], [4.457, 1.292, 9.648], [8.597, 4.931, 5.654], [8.734, 8.192, 11.866], [7.204, 1.786, 9.709], [1.465, 2.803, 11.584], [0.085, 3.268, 6.266], [9.57, 4.044, 14.301], [6.007, 7.2, 9.469], [8.351, 9.051, 7.51], [9.152, 0.88, 8.096], [5.559, 10.349, 6.887], [5.172, 4.772, 13.492], [10.452, 6.097, 11.886], [2.138, 6.81, 7.53], [2.137, 0.088, 10.273], [9.579, 9.568, 9.86], [5.742, 1.192, 12.027], [1.97, 4.298, 12.142], [9.245, 4.48, 8.238], [2.243, 1.184, 7.92], [7.773, 6.522, 7.605], [8.876, 6.582, 11.692], [3.626, 8.09, 11.963], [9.147, 3.828, 6.73], [1.614, 5.299, 5.471], [6.322, 4.928, 12.338], [8.038, 7.598, 5.269], [1.598, 0.23, 5.518], [6.657, 4.666, 8.865], [1.607, 3.85, 6.276], [4.051, 5.562, 8.788], [10.165, 6.702, 6.634], [6.602, 9.758, 5.748], [5.904, 0.996, 10.428], [1.216, 6.734, 6.195], [2.012, 1.501, 12.464], [9.659, 5.514, 16.271], [5.3, 8.654, 9.575], [2.69, 1.112, 6.351], [10.272, 5.487, 14.745], [4.991, 7.949, 12.754], [9.37, 9.652, 11.484], [3.894, 8.322, 10.356], [1.827, 10.478, 11.868], [8.066, 5.465, 8.786], [5.373, 5.236, 11.052], [8.384, 0.204, 12.223], [8.619, 6.443, 6.232], [5.19, 9.317, 8.119], [2.451, 5.576, 8.542], [8.099, 9.102, 5.898], [5.611, 3.955, 21.914], [4.141, 7.456, 23.301], [2.846, 2.209, 23.676], [2.139, 5.709, 19.955], [5.288, 9.205, 23.727], [7.236, 5.558, 20.003], [6.862, 3.858, 17.757], [8.141, 3.957, 21.724], [4.884, 0.268, 14.378], [6.728, 5.705, 22.205], [1.477, 2.208, 22.202], [1.559, 2.227, 20.074], [9.384, 2.202, 19.956], [3.187, 3.239, 14.594], [1.478, 9.207, 22.199], [2.461, 2.15, 16.142], [0.039, 2.205, 23.728], [2.853, 0.363, 19.678], [6.657, 0.648, 18.075], [2.846, 9.21, 23.674], [2.845, 5.711, 23.675], [4.141, 0.455, 23.304], [8.138, 3.783, 19.533], [1.941, 0.667, 17.945], [5.5, 2.35, 18.223], [7.39, 8.732, 14.892], [7.012, 7.322, 17.596], [0.443, 1.656, 16.221], [5.526, 5.693, 17.382], [2.891, 7.457, 21.717], [1.904, 3.366, 17.769], [5.286, 5.705, 23.727], [4.439, 2.034, 16.625], [8.095, 5.708, 23.681], [6.852, 2.306, 20.017], [8.258, 7.254, 15.758], [0.361, 3.958, 21.915], [4.085, 2.003, 19.58], [0.362, 7.458, 21.914], [0.04, 9.207, 23.727], [9.392, 7.457, 23.307], [9.699, 0.246, 18.295], [1.5, 7.952, 17.777], [3.309, 5.177, 14.307], [9.488, 6.798, 14.181], [2.856, 3.854, 19.507], [4.14, 3.954, 23.305], [8.141, 0.457, 21.722], [10.177, 6.812, 18.856], [8.097, 2.209, 23.682], [8.143, 7.456, 21.723], [0.235, 2.074, 18.366], [4.553, 4.312, 18.571], [6.728, 2.207, 22.207], [7.224, 9.271, 19.953], [7.4, 2.504, 14.903], [10.382, 2.768, 11.581], [2.891, 0.457, 21.718], [5.613, 0.457, 21.915], [9.394, 0.456, 23.305], [0.362, 0.457, 21.911], [1.476, 5.708, 22.201], [8.284, 3.925, 16.069], [5.288, 2.206, 23.731], [6.729, 9.206, 22.204], [8.113, 0.561, 19.514], [5.615, 7.456, 21.914], [9.391, 3.956, 23.308], [8.097, 9.209, 23.68], [2.777, 7.61, 19.423], [2.888, 3.957, 21.72], [0.038, 5.707, 23.729], [9.312, 3.463, 17.834], [4.172, 5.667, 15.953], [1.642, 9.221, 20.14], [2.653, 0.233, 15.36], [5.629, 9.084, 17.882], [4.377, 9.338, 16.223], [0.169, 7.541, 17.848], [1.372, 5.548, 14.63], [4.0, 10.254, 15.322], [4.447, 7.067, 18.412], [9.818, 8.168, 16.892], [2.652, 6.733, 12.243], [5.399, 2.407, 13.931], [7.056, 5.51, 15.786], [0.751, 9.95, 16.6], [8.739, 2.419, 12.911], [4.093, 9.38, 19.386], [7.577, 5.97, 12.485], [6.406, 9.552, 13.163], [8.249, 7.379, 19.492]]}, "structure_after_r2SCAN": {"cell_angstrom": [10.5, 10.5, 29.0], "elements": "O O O O O O O O O Si O O Si Si O Si Si Si O O O O O O O Si O O O O O Si O O O O O O O O O O Si Si Si O Si O O O Si O O O Si Si O O Si Si Si O Si O Si Si O O Si O Si Si O Hf O O O O O O O Hf Hf O O O Hf Hf O Hf O O O Hf Hf O Hf O O O Hf O O O O O O Hf O O O O Hf O O Hf O Hf Hf O O O O Hf O Hf O O O O O Hf O Hf Hf O Hf Hf O Hf O Hf O O O O O O Y O B O B O O O Y O Y Y O O Y Y", "tags": "10010001001010111010110111011000110111100011001000000010111011111011000022212112122111212112221111111212121121222111112212211211122222122122212211111111111111111111", "positions_angstrom": [[2.312, 2.641, 10.121], [7.977, 2.748, 6.896], [0.426, 9.484, 7.478], [2.8, 9.32, 12.452], [2.584, 2.646, 5.768], [4.185, 0.449, 6.229], [9.515, 9.741, 5.291], [1.656, 5.791, 9.9], [2.039, 4.202, 7.794], [7.746, 1.691, 8.091], [0.338, 9.822, 12.109], [6.371, 1.012, 7.634], [2.844, 1.276, 9.432], [0.568, 9.525, 5.852], [6.953, 3.491, 12.141], [5.478, 5.643, 9.485], [1.488, 5.713, 11.482], [9.56, 9.828, 8.266], [6.135, 9.769, 10.403], [1.297, 8.131, 5.354], [8.539, 6.066, 10.205], [4.475, 1.231, 9.614], [8.597, 4.931, 5.654], [8.688, 8.17, 11.812], [7.221, 1.764, 9.704], [1.453, 2.749, 11.502], [0.085, 3.268, 6.266], [9.589, 3.945, 14.002], [6.021, 7.188, 9.446], [8.351, 9.051, 7.51], [9.152, 0.88, 8.096], [5.559, 10.349, 6.887], [5.12, 4.67, 13.406], [10.458, 6.036, 11.781], [2.138, 6.81, 7.53], [2.131, 0.052, 10.234], [9.618, 9.526, 9.834], [5.796, 1.173, 11.974], [1.938, 4.243, 12.072], [9.245, 4.48, 8.238], [2.243, 1.184, 7.92], [7.773, 6.522, 7.605], [8.847, 6.538, 11.815], [3.626, 8.034, 11.893], [9.147, 3.828, 6.73], [1.614, 5.299, 5.471], [6.243, 4.912, 12.25], [8.038, 7.598, 5.269], [1.598, 0.23, 5.518], [6.657, 4.666, 8.865], [1.607, 3.85, 6.276], [4.051, 5.562, 8.788], [10.165, 6.702, 6.634], [6.602, 9.758, 5.748], [5.916, 0.961, 10.385], [1.216, 6.734, 6.195], [1.96, 1.448, 12.415], [9.624, 5.481, 15.924], [5.302, 8.623, 9.552], [2.69, 1.112, 6.351], [10.235, 5.406, 14.405], [4.993, 7.898, 12.673], [9.376, 9.586, 11.436], [3.879, 8.292, 10.292], [1.812, 10.422, 11.82], [8.066, 5.465, 8.786], [5.255, 5.235, 11.01], [8.387, 0.16, 12.115], [8.619, 6.443, 6.232], [5.19, 9.317, 8.119], [2.451, 5.576, 8.542], [8.099, 9.102, 5.898], [5.677, 3.837, 21.558], [4.208, 7.338, 22.946], [2.912, 2.091, 23.321], [2.183, 5.589, 19.606], [5.354, 9.088, 23.371], [7.276, 5.448, 19.648], [6.909, 3.733, 17.439], [8.207, 3.839, 21.368], [4.88, 0.154, 14.174], [6.794, 5.588, 21.849], [1.543, 2.091, 21.846], [1.597, 2.107, 19.731], [9.416, 2.082, 19.613], [3.092, 3.206, 14.36], [1.545, 9.09, 21.844], [2.442, 2.034, 15.83], [0.106, 2.088, 23.372], [2.886, 0.237, 19.326], [6.68, 0.528, 17.722], [2.913, 9.092, 23.318], [2.911, 5.594, 23.32], [4.208, 0.338, 22.948], [8.178, 3.673, 19.193], [1.95, 0.556, 17.614], [5.535, 2.228, 17.863], [7.376, 8.702, 14.755], [7.054, 7.21, 17.295], [0.44, 1.537, 15.904], [5.552, 5.57, 17.111], [2.958, 7.34, 21.361], [1.921, 3.25, 17.439], [5.352, 5.587, 23.371], [4.498, 1.987, 16.222], [8.162, 5.59, 23.325], [6.889, 2.191, 19.662], [8.206, 7.154, 15.504], [0.427, 3.84, 21.559], [4.115, 1.868, 19.19], [0.428, 7.34, 21.558], [0.106, 9.089, 23.371], [9.458, 7.339, 22.951], [9.72, 0.114, 17.966], [1.536, 7.809, 17.426], [3.261, 5.141, 14.113], [9.336, 6.639, 13.765], [2.888, 3.731, 19.16], [4.206, 3.837, 22.949], [8.208, 0.339, 21.367], [10.211, 6.658, 18.493], [8.164, 2.091, 23.326], [8.209, 7.338, 21.367], [0.258, 1.95, 18.044], [4.6, 4.175, 18.265], [6.795, 2.09, 21.851], [7.266, 9.157, 19.605], [7.43, 2.398, 14.669], [10.381, 2.682, 11.376], [2.957, 0.34, 21.362], [5.68, 0.34, 21.559], [9.46, 0.338, 22.95], [0.429, 0.339, 21.555], [1.543, 5.591, 21.845], [8.305, 3.83, 15.774], [5.354, 2.088, 23.376], [6.796, 9.089, 21.848], [8.132, 0.445, 19.165], [5.682, 7.338, 21.558], [9.458, 3.839, 22.953], [8.163, 9.092, 23.324], [2.818, 7.486, 19.074], [2.955, 3.84, 21.364], [0.105, 5.59, 23.374], [9.377, 3.385, 17.505], [4.129, 5.579, 15.77], [1.683, 9.099, 19.783], [2.64, 0.109, 15.077], [5.664, 8.971, 17.517], [4.305, 9.142, 15.928], [0.209, 7.393, 17.492], [1.316, 5.598, 14.38], [3.969, 10.101, 15.053], [4.528, 6.954, 18.149], [9.849, 8.036, 16.548], [2.673, 6.667, 12.183], [5.363, 2.332, 13.86], [7.036, 5.399, 15.5], [0.754, 9.831, 16.276], [8.659, 2.357, 12.607], [4.13, 9.279, 19.013], [7.396, 6.026, 12.438], [6.429, 9.505, 12.991], [8.305, 7.269, 19.159]]}, "run_times": ["melt and quench of 2 cells with the learned potential PET-MAD, 64 runs (164 atoms): 1,966 to 5,581 s each on 4 vCPUs (AMD EPYC, Intel Xeon).", "r²SCAN relaxation, 127 runs (164 atoms): 121 to 955 s each on 16 vCPUs (AMD EPYC, Intel Xeon).", "HSE06 single point, 4 runs (164 atoms): 541 to 671 s each on 16 vCPUs (AMD EPYC)."]}